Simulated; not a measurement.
{"formula": "HgCd3S4", "space_group": "Pmn2_1", "property": "lattice thermal conductivity", "of": {"temperature_K": 600}, "method": {"name": "the phonons' Boltzmann equation with three-phonon, four-phonon and isotope scattering, and wave-like tunnelling between branches, on forces from r²SCAN+rVV10", "program": "The DFT code, phono3py 4.13 and FourPhonon 1.3, with our own scripts for the force constants", "known_error": "In our tests near 300 K, some in PBEsol, crystals that were too anharmonic for this method or had imaginary modes came out at 0.3 to 4 times the measured value."}, "notes": ["Hg and Cd are ordered here on sites with like surroundings, over which a real sample may mix them at random. The conductivity is the ordered model's. Scattering by disorder is left out, so the disordered alloy's may be several times lower, above all where it mixes unlike masses.", "An element's sites are numbered in the order in which the structure lists them.", "Wavevectors q are in the reciprocal axes of the conventional cell.", "The values leave out spin–orbit coupling.", "The remaining notes are on the crystal's structure and ground state.", "Without spin–orbit coupling, a narrow gap in r²SCAN+rVV10 of a compound of Sb, Te, Hg or Tl can be too wide as well as too narrow."], "caution": "Some of these results are doubtful; see the notes after them.", "values": {"conductivity_W_per_m_K": null}, "structure": {"cell": {"a": 8.297, "b": 7.186, "c": 6.758}, "sites": [["Hg", "2a", 0, 0.1666, 0], ["Cd", "2a", 0, 0.8337, 0.4994], ["Cd", "4b", 0.2501, 0.3333, 0.4993], ["S", "2a", 0, 0.1667, 0.3787], ["S", "2a", 0, 0.8311, 0.8747], ["S", "4b", 0.2483, 0.6657, 0.3747]], "relaxed_in": "r²SCAN+rVV10", "starting_structure": "a calculated one from the Alexandria database"}, "ground_state": {"method": "r²SCAN+rVV10", "program": "dft", "energy_above_hull_meV_per_atom": 13, "magnetic_order": "none"}, "notes_on_the_results": {"notes": ["The conductivity isn't settled, since in displacements as large as thermal motion's at 600 K the cubic forces are 34.6% of the harmonic ones, and we trust force constants of the lattice at rest only up to 30%. Its phonons' widths are on average 6.4% of their frequencies. The fitted force constants give no imaginary phonon.", "The solution itself came to 0.78 W/(m K), as a mean over directions. That and the figures below may be far off, and count as no values. In our tests, crystals that were too anharmonic mostly came out at 0.4 to 0.9 times their measured conductivities, but CuI at 4 times. The force constants were fitted to the forces in 86 randomly displaced supercells, with Born charges found by perturbation theory with r²SCAN.", "By direction, the solution came to 0.79 W/(m K) along a, 0.73 along b and 0.82 along c.", "The heat capacity is 1.61 MJ/(m³ K). In displacements as large as classical thermal motion's, the cubic forces are 35% of the harmonic ones. The strongest bonds set that figure, which says little of a loosely held atom. Over all the modes, most of which carry little heat, the phonons' widths are on average 6.4% of their frequencies, and would be 2.8% without four-phonon scattering. Four-phonon collisions make 42% of the scattering of those that carry the heat.", "Half of the heat is carried by phonons below 32 cm⁻¹, and nine tenths below 107, in a spectrum that reaches 300 and whose widest gap runs from 134 to 217. Half is carried by free paths of over 5.9 nm, in modes that hold 1.3% of the heat capacity. Half is carried by phonons that are faster than 1.5 km/s, and half by those that live longer than 3.6 ps. These medians follow whichever modes still carry the heat, so more scattering can raise them.", "By frequency, in steps of 20 cm⁻¹ from zero, the shares of the heat are 33, 20, 16, 11, 8 and 8%, with 5% above 120. By branch, counted from the lowest at each wavevector, the first 6 carry 18, 23, 9, 1, 1 and 1%, and the other 42 together 48%.", "These are the 8 modes with the largest shares of the heat on this mesh of 441 wavevectors, each with its number of equivalent wavevectors, its frequency, speed and lifetime, and their joint share: branch 3 at q = (0, 1/7, 0), ×2, 25 cm⁻¹, 3.6 km/s, 22 ps, 4.6%; branch 2 at q = (0, 1/7, 1/9), ×4, 15 cm⁻¹, 2.2 km/s, 26 ps, 3.2%; branch 2 at q = (1/7, 0, 1/9), ×4, 14 cm⁻¹, 2.3 km/s, 26 ps, 3.2%; branch 3 at q = (1/7, 0, 0), ×2, 22 cm⁻¹, 3.6 km/s, 15 ps, 2.6%; branch 2 at q = (1/7, 0, 0), ×2, 9 cm⁻¹, 1.6 km/s, 68 ps, 2.4%; branch 2 at q = (1/7, 1/7, 1/9), ×8, 16 cm⁻¹, 1.6 km/s, 20 ps, 2.3%; branch 1 at q = (1/7, 0, 0), ×2, 9 cm⁻¹, 1.5 km/s, 72 ps, 2.2%; branch 2 at q = (0, 0, 1/9), ×2, 8 cm⁻¹, 1.4 km/s, 84 ps, 2.0%. The modes nearest Γ also stand for the longer waves that the mesh misses, so their shares, and those of the lowest frequencies, depend on the mesh. The four-phonon rates are sampled at random, so the lifetime and share of a mode that is scattered mostly that way can be far off.", "It would be 102% higher without four-phonon scattering, 1% higher with one isotope of each element, and 1% lower by relaxation times, which treat every collision as resisting the flow. The rise without four-phonon scattering is more than those collisions' share suggests, partly since it rests on modes with little other scattering, which are sampled coarsely. Tunnelling between modes gives 23% of it, or 0.18 W/(m K), which is left out of the shares of the heat above. Our own correction for the longest sound waves, which phono3py's mesh samples poorly, gives 11% of the conductivity. In grains of 100 nm, whose walls scatter every phonon, it is 0.67 W/(m K), or 86% as much. That includes 0.18 W/(m K) of tunnelling, which was calculated again with the walls' scattering added to the modes' widths. Of the heat in those grains, tunnelling aside, half is carried below 50 cm⁻¹ and nine tenths below 112, and the lowest three branches carry 39%. With tunnelling, the conductivity within such a grain is 0.68 W/(m K) along a, 0.61 along b and 0.71 along c. Tunnelling isn't calculated again for the mean values without four-phonon scattering and with one isotope of each element, but is held at 0.18 W/(m K).", "By the fitted force constants, the lowest optical mode at Γ is 27 cm⁻¹, moving the atoms mostly along a, with 70% of its kinetic energy on Hg and 20% on Cd (19% on Cd1); and the lowest mode of the waves that double the cell, at q = (0, 1/2, 0), is 25 cm⁻¹, moving the atoms mostly along a, with 64% of its kinetic energy on Hg, 25% on Cd (15% on Cd1) and 12% on S. Under 40 cm⁻¹ the fit can be off by tens of cm⁻¹, and can hide a weak instability. A mode can be low because its atoms are heavy, so these shares needn't show which atom is held most loosely.", "At 600 K its phonons are strongly damped. Heat then also shifts their frequencies, which is left out, and can change the value by a third or more.", "A separate calculation of its harmonic spectrum, by frozen waves, found no imaginary mode at its own wavevectors."]}, "run_times": {"this_property": ["Drawing of randomly displaced supercells: 3 s on 4 vCPUs (Intel Xeon).", "r²SCAN+rVV10 single point, 90 runs: from 11 s (48 atoms, 2×2×2 k-mesh) to 52 s (80 atoms, 12 k-points) on 16 vCPUs (AMD EPYC), summing to 30 min.", "r²SCAN DFPT permittivity and Born charges with their ground state (16 atoms, 72 k-points, 336-point k-mesh for the density and further k-points of its own for the field's response): 2.8 min on 16 vCPUs (AMD EPYC).", "phono3py and FourPhonon, phonon Boltzmann transport with three-phonon scattering and randomly sampled four-phonon processes, after a fit of force constants to given forces (16 atoms, 441 three-phonon q-points): 3.9 min on 16 vCPUs (AMD EPYC).", "Together these used 9.8 vCPU-hours."]}}